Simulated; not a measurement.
{"formula": "LaAcNb2O8", "space_group": "I-4", "property": "orbital make-up of the electronic states", "method": {"name": "r²SCAN, with Löwdin's projections of the states", "program": "our DFT code", "known_error": "In our tests on 61 crystals, our DFT code and VASP agreed within 0.05 eV on a centre and 1 point on a share nine times in ten, but another choice of orbitals often changes a share by 10 to 60% of itself, and typically moves a centre by 0.1 eV, or by 0.3 for an early metal's d and 0.7 for a metal's p."}, "notes": ["Our DFT code projects the states on free atoms' orbitals, made orthogonal by Löwdin's method, and our own script averages over energy, so counts and shares are approximate.", "A shell's centre is the mean energy of the middle 80% of its filled states, over all its element's atoms, and its marks are the means around their 10% and 90% points. Its count includes its share of the bonds, so a formally empty shell has one too.", "What a shell has below the lowest energy that is counted, as in the 2s bands of N, O and F, is left out, so its count can be short.", "Energies are from the valence-band top, and states are counted down to −12 eV. A shell may have gaps between its marks, so its centre is a mean and needn't be a level. Weight in a distant band can pull a mark far out, and the centre too.", "The shares of the highest filled and the lowest empty state are means over any states that are degenerate with them. Those within 0.3 eV can differ, since a flatter band nearby can outweigh that state.", "The rest of the states lies in shells that aren't named, such as most elements' outer s, or in no orbital, as between the atoms. Most metals' empty p shells aren't projected on, so their neighbours' counts and shares take in part of that weight.", "The d shells of La and Ac are wide enough to take in part of the neighbours' states, so their weight in the filled states can be too high.", "The f shell of La is empty in the free atom, so its count is mixed in from other states, and its weight in the filled states depends much on the projection.", "The f shell of Ac is empty in the free atom, so its count is mixed in from other states, and its weight in the filled states depends much on the projection.", "r²SCAN puts the empty f levels of La too low, so their share of the lowest empty states can be too high.", "The values leave out spin–orbit coupling.", "The remaining notes are on the crystal's structure and ground state.", "In a wide-gap oxide of Ti, V, Nb, Ta, Mo or W, the gap in r²SCAN is typically 0 to 15% below the measured edge of absorption, by our tests."], "values": {"filled_shells": {"La 5d": {"electrons_per_atom": 1.0, "centre_eV": -2.47, "lower_mark_eV": -3.6, "upper_mark_eV": -0.9}, "La 4f": {"electrons_per_atom": 0.2, "centre_eV": -1.56, "lower_mark_eV": -3.0, "upper_mark_eV": -0.4}, "Ac 6d": {"electrons_per_atom": 1.0, "centre_eV": -2.48, "lower_mark_eV": -3.6, "upper_mark_eV": -0.9}, "Ac 5f": {"electrons_per_atom": 0.4, "centre_eV": -1.79, "lower_mark_eV": -3.2, "upper_mark_eV": -0.5}, "Nb 4d": {"electrons_per_atom": 2.6, "centre_eV": -2.93, "lower_mark_eV": -3.6, "upper_mark_eV": -1.8}, "O 2p": {"electrons_per_atom": 4.8, "centre_eV": -1.74, "lower_mark_eV": -3.4, "upper_mark_eV": -0.3}}, "shares_within_0.3_eV_of_the_valence_band_top_percent": {"O 2p": 95, "Nb 4d": 1, "Ac 5f": 1, "the rest": 3}, "shares_within_0.3_eV_of_the_conduction_band_bottom_percent": {"Nb 4d": 62, "O 2p": 16, "La 4f": 8, "La 5d": 6, "Ac 6d": 3, "Ac 5f": 1, "the rest": 4}, "shares_of_the_highest_filled_state_percent": {"O 2p": 96, "the rest": 3}, "shares_of_the_lowest_empty_state_percent": {"Nb 4d": 65, "La 5d": 16, "O 2p": 8, "Ac 6d": 3, "La 4f": 2, "the rest": 5}}, "structure": {"cell": {"a": 5.464, "c": 11.836}, "sites": [["La", "2a", 0, 0, 0], ["Ac", "2c", 0, 0.5, 0.25], ["Nb", "2b", 0, 0, 0.5], ["Nb", "2d", 0, 0.5, 0.75], ["O", "8g", 0.1502, 0.2563, 0.836], ["O", "8g", 0.1605, 0.7587, 0.4168]], "relaxed_in": "r²SCAN", "starting_structure": "a calculated one from the Alexandria database"}, "ground_state": {"method": "r²SCAN", "program": "our DFT code", "energy_above_hull_meV_per_atom": 5, "magnetic_order": "none"}, "run_times": {"this_property": ["Our DFT code, r²SCAN single point with density of states (12 atoms, 5×5×5 k-mesh, 11×11×11 k-mesh for the density of states): 38 s on 16 vCPUs (Intel Xeon)."]}}